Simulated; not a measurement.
{"formula": "CdSiP2", "space_group": "I-42d", "property": "relaxed structure and ground state", "method": {"name": "vdW-DF2", "program": "VASP 6.6.1", "in_general": "The crystal is relaxed with density functional theory in VASP, a plane-wave PAW code, using vdW-DF2, a nonlocal van der Waals functional, with spin. DFT starts from a learned potential's guess (PET-MAD or PET-OMat) where that lies near the starting structure, and from the starting structure too where the guess goes far. A few collinear magnetic orders are tried wherever a moment survives, and the relaxation keeps the starting symmetry unless such an order lowers it. All this is at 0 K, for perfectly ordered crystals, without zero-point energy, spin–orbit coupling or a Hubbard U. VASP gives the energies, forces and stresses, and our own optimiser moves the atoms and the cell, with the stress corrected for the finite cutoff."}, "values": {"volume_Å3_per_atom": 23.1, "density_g_per_cm3": 3.64, "formation_energy_eV_per_atom": -0.205, "band_gap_eV": 1.16, "least_direct_gap_eV": 1.16, "magnetic_order": "none"}, "structure": {"cell": {"a": 5.86, "c": 10.763}, "sites": [["Cd", "4a", 0, 0, 0], ["Si", "4b", 0, 0, 0.5], ["P", "8d", 0.2986, 0.25, 0.125]], "relaxed_in": "vdW-DF2", "starting_structure": "a calculated one from the Open Quantum Materials Database", "before_relaxation": {"space_group": "I-42d", "cell": {"a": 5.714, "c": 10.494}, "sites": [["Cd", "4a", 0, 0, 0], ["Si", "4b", 0, 0, 0.5], ["P", "8d", 0.296, 0.25, 0.125]]}}, "notes_on_the_results": {"notes": ["Relaxed CdSiP₂: space group I-42d, 8 atoms in the primitive cell, 23.10 Å³ per atom, 3.64 g/cm³", "Neighbours: Cd has 4 P at 2.65 Å [CdP₄ tetrahedron, angles 105 to 119°]. Si has 4 P at 2.31 Å [SiP₄ tetrahedron]. P has 2 Si at 2.31 Å (119° apart) and 2 Cd at 2.65 Å. The shortest Cd–Cd distance is 3.98 Å, Cd–Si 3.98 Å and Si–Si 3.98 Å.", "Formation energy: −0.205 eV per atom, from hcp Cd (space group P6_3/mmc), Si (space group Fd-3m) and black P (space group Cmce; measured enthalpies start from red P or else from white P, which lies higher).", "Magnetism: no moments survive from a start with parallel spins.", "Band gap (vdW-DF2): 1.16 eV, direct, at Γ."]}, "run_times": {"this_calculation": ["VASP, vdW-DF2 single point, 2 runs (8 atoms): 38 s (3×3×3 k-mesh, spin-polarised, light settings) and 46 s (5×5×5 k-mesh) on 16 vCPUs (AMD EPYC).", "The learned potential PET-OMat, finite-difference Hessian to precondition DFT's relaxation, 2 runs (8 atoms): 8 s each on 4 vCPUs.", "VASP, vdW-DF2 relaxation, 2 runs (8 atoms, 3 steps): 44 s (3×3×3 k-mesh) and 84 s (5×5×5 k-mesh) on 16 vCPUs (AMD EPYC).", "VASP, vdW-DF2 single point with band energies (8 atoms, 75 k-points, bands at 41 k-points): 47 s on 16 vCPUs (AMD EPYC).", "Together these used 70 vCPU-minutes."]}}